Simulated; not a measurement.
{"formula": "Y6Te2Se", "space_group": "C2/m", "property": "electric field gradients and quadrupole couplings", "method": {"name": "r²SCAN+rVV10", "program": "dft", "known_error": "In our tests on 74 crystals, 83 quadrupole couplings of various elements lay typically 10% from the measured ones, and within 25% four times in five, though small ones can be far off."}, "notes": ["The gradients are for atoms at rest. Vzz is the tensor's principal value of largest size. A site's number counts its element's sites in the structure's order.", "Spin–orbit coupling is left out, which can move the gradients at and beside Te. In our tests it moved some heavy elements' by next to nothing, and Bi's in Bi₂Se₃ by over half."], "caution": "Some of these results are doubtful; see the notes after them.", "structure": {"cell": {"a": 12.464, "b": 4.063, "c": 9.943, "beta": 92.91}, "sites": [["Y", "4i", 0.0551, 0, 0.2777], ["Y", "4i", 0.3574, 0, 0.0609], ["Y", "4i", 0.3606, 0, 0.4528], ["Te", "4i", 0.2534, 0, 0.7511], ["Se", "2a", 0, 0, 0]], "relaxed_in": "r²SCAN+rVV10", "starting_structure": "a calculated one from the Alexandria database"}, "values": {"sites": {"Y1": {"Vzz_1e21_V_per_m2": 6.28, "asymmetry": 0.17}, "Y2": {"Vzz_1e21_V_per_m2": 1.82, "asymmetry": 0.18}, "Y3": {"Vzz_1e21_V_per_m2": 3.12, "asymmetry": 0.56}, "Te": {"Vzz_1e21_V_per_m2": -9.47, "asymmetry": 0.31}, "Se": {"Vzz_1e21_V_per_m2": -1.17, "asymmetry": 0.04, "Vzz_axis": "at 51° to its shortest bond (to Y)"}}}, "ground_state": {"method": "r²SCAN+rVV10", "program": "dft", "energy_above_hull_meV_per_atom": 34, "magnetic_order": "none"}, "notes_on_the_results": {"notes": ["By Löwdin's projections, Se's p orbital along the axis of Vzz holds 1.52 electrons, and the two across it 1.53 each on average. These counts move charge from anions to cations, so they compare only between sites with like neighbours, and to about 0.03 electron. In our tests an imbalance of under 0.2 electron followed the gradient poorly.", "At Y1, Y2, Y3 and Te, a coarser mesh of k-points may change the gradient by up to a quarter, or by 0.04 × 10²¹ V/m² where it is small."]}, "run_times": {"this_property": ["r²SCAN+rVV10 single point with electric field gradients, 2 runs (9 atoms): 21 s (768 k-points) and 35 s (1,680 k-points) on 16 vCPUs (AMD EPYC).", "r²SCAN+rVV10 single point (9 atoms, 384 k-points): 14 s on 16 vCPUs (AMD EPYC).", "Together these used 19 vCPU-minutes."]}}